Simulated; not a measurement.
{"formula": "Y3IrCu3", "space_group": "C2/m", "property": "orbital make-up of the electronic states", "method": {"name": "r²SCAN, with Löwdin's projections of the states", "program": "our DFT code", "known_error": "In our tests on 61 crystals, our DFT code and VASP agreed within 0.05 eV on a centre and 1 point on a share nine times in ten, but another choice of orbitals often changes a share by 10 to 60% of itself, and typically moves a centre by 0.1 eV, or by 0.3 for an early metal's d and 0.7 for a metal's p."}, "notes": ["Our DFT code projects the states on free atoms' orbitals, made orthogonal by Löwdin's method, and our own script averages over energy, so counts and shares are approximate.", "A shell's centre is the mean energy of the middle 80% of its filled states, over all its element's atoms, and its marks are the means around their 10% and 90% points. Its count includes its share of the bonds, so a formally empty shell has one too.", "Energies are from the Fermi level, and states are counted down to −12 eV, or −17 for Y 4d. A shell may have gaps between its marks, so its centre is a mean and needn't be a level. Weight in a distant band can pull a mark far out, and the centre too.", "Densities of states are of both spins, and are converged to about 5%, except beside narrow peaks and in dips. Those at the Fermi level are averaged over about 0.1 eV, so beside a steep edge they take in its tail.", "The rest of the states lies in shells that aren't named, such as most elements' outer s, or in no orbital, as between the atoms. Most metals' empty p shells aren't projected on, so their neighbours' counts and shares take in part of that weight.", "The d shell of Y is wide enough to take in part of the neighbours' states, so its weight in the filled states and at the Fermi level can be too high.", "These states are calculated without spin–orbit coupling, which would split Ir 5d."], "structure": {"cell": {"a": 9.984, "b": 3.98, "c": 14.917, "beta": 106.38}, "sites": [["Y", "4i", 0.0362, 0, 0.3901], ["Y", "4i", 0.1073, 0, 0.9238], ["Y", "4i", 0.2479, 0, 0.2389], ["Ir", "4i", 0.2637, 0, 0.6246], ["Cu", "4i", 0.3625, 0, 0.4657], ["Cu", "4i", 0.3999, 0, 0.9243], ["Cu", "4i", 0.4668, 0, 0.7735]], "relaxed_in": "r²SCAN", "starting_structure": "a calculated one from the Alexandria database"}, "values": {"filled_shells": {"Y 4d": {"electrons_per_atom": 2.1, "centre_eV": -2.21, "lower_mark_eV": -4.5, "upper_mark_eV": -0.3}, "Ir 5d": {"electrons_per_atom": 8.3, "centre_eV": -2.6, "lower_mark_eV": -4.2, "upper_mark_eV": -1.2}, "Cu 3d": {"electrons_per_atom": 9.7, "centre_eV": -3.25, "lower_mark_eV": -3.9, "upper_mark_eV": -2.1}}, "states_at_the_fermi_level_per_eV_per_atom": 0.59, "mean_states_per_eV_per_atom_in_ranges_from_the_fermi_level": {"−1.5 to 0 eV": 0.59, "−0.3 to 0 eV": 0.56, "0 to 0.3 eV": 0.62, "0 to 1.5 eV": 0.79}, "shares_at_the_fermi_level_percent": {"Y 4d": 57, "Ir 5d": 9, "Cu 3d": 6, "the rest": 28}, "states_at_the_fermi_level_per_eV_per_atom_of_its_element": {"Y 4d": 0.78, "Ir 5d": 0.38, "Cu 3d": 0.085}}, "ground_state": {"method": "r²SCAN", "program": "our DFT code", "energy_above_hull_meV_per_atom": 81, "magnetic_order": "none"}, "notes_on_the_results": {"notes": ["Within 1.5 eV of the Fermi level the density of states, per eV and atom and averaged over about 0.1 eV, is highest (1.19) at the lower end of that range. Within 1.5 eV of the Fermi level it is lowest (0.45) at −0.75 eV."]}, "run_times": {"this_property": ["Our DFT code, r²SCAN single point with density of states (14 atoms, 10×10×10 k-mesh, 18×18×18 k-mesh for the density of states): 3.5 min on 16 vCPUs (AMD EPYC)."]}}